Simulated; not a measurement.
{"formula": "C12H8N4O14Pr2", "space_group": "C2/c", "property": "one free layer's structure and bands, and the energy to peel it off the crystal", "method": {"name": "r²SCAN+rVV10, with HSE06 for the gap that is marked so", "program": "our DFT code", "known_error": "In our tests its exfoliation energies lay within the wide scatter of measurements for three crystals and 35% under the one measurement for a fourth, the gaps of 11 monolayers were on average a fifth narrower than tunnelling spectra give on a substrate (which itself narrows them), and the ionisation energies of three dichalcogenides were within 0.15 eV of the usual values on a substrate, so that with the narrow gaps their affinities came out 0.4 to 0.6 eV too large, while wide-gap BN's ionisation energy was 1.5 eV too small. Those tests were all without HSE06."}, "notes": ["Energies are for each Å² that the layer has in the crystal.", "The layers touch through hydrogen atoms and may be held by hydrogen bonds, which hold none of the crystals in our tests.", "X lies along the layer's a, and Y along its b.", "The band edges leave out the 4f levels of Pr, which may really lie in the gap and set the ionisation energy or the affinity.", "The layer's values leave out spin–orbit coupling.", "The shortest contact between the crystal's layers is O–H.", "The layer was relaxed with about 14 Å of vacuum between its images, keeping its symmetry, and wasn't tested for distortions or unstable vibrations. Its cell is converged to about 0.3% by its stress, with any steps made between relaxations in fixed cells.", "The space group and the ground state are the bulk crystal's, as are the sizes of the errors in the later notes, though their warnings about the method hold for the layer too.", "The remaining notes are on the crystal's structure and ground state.", "Pr is calculated as trivalent, with its 4f electrons held in the core, so their moment and levels are left out. Its PAW file is pslibrary's, regenerated with an added f projector that was set by agreement with VASP.", "Pr's filled 4f level can really lie above the anions' bands, and narrow the gap greatly.", "The gap in r²SCAN+rVV10 is usually too narrow, unless a real 4f level lies inside it."], "caution": "Some of these results are doubtful; see the notes after them.", "values": {"exfoliation_energy_meV_per_Å2": 40.7, "exfoliation_energy_meV_per_atom": 46, "exfoliation_energy_without_relaxing_the_layer_meV_per_Å2": 54.0, "layer_band_gap_eV": 3.73, "layer_gap_is_direct": null, "layer_least_direct_gap_eV": 3.82, "layer_least_direct_gap_at": "X", "layer_band_gap_hse06_eV": 4.59, "layer_ionisation_energy_eV": 6.49, "layer_electron_affinity_eV": 2.75, "layer_magnetic_order_without_4f_moments": "none", "layer_thickness_between_outermost_nuclei_Å": 10.94, "layer_strain_when_freed_percent": {"least": -6.5, "greatest": 1.1}, "layer_spacing_in_the_crystal_Å": 10.3, "shortest_contact_between_layers_Å": 1.7}, "structure": {"free_layer": {"layer_group_in_its_standard_setting": "p2/b11", "cell": {"a": 6.379, "b": 13.404, "gamma": 90.0}, "columns": ["element", "x", "y", "height_Å"], "atoms": [["Pr", 0.0725, 0.0353, -3.135], ["Pr", 0.9275, 0.5353, -3.135], ["Pr", 0.0725, 0.4647, 3.135], ["Pr", 0.9275, 0.9647, 3.135], ["C", 0.0144, 0.282, -3.645], ["C", 0.9857, 0.782, -3.645], ["C", 0.4094, 0.4547, -3.019], ["C", 0.5906, 0.9547, -3.019], ["C", 0.2139, 0.2806, -2.865], ["C", 0.7861, 0.7806, -2.865], ["C", 0.3664, 0.3517, -2.608], ["C", 0.6336, 0.8517, -2.608], ["C", 0.4584, 0.208, -1.727], ["C", 0.5416, 0.708, -1.727], ["C", 0.0621, 0.9502, -0.016], ["C", 0.9379, 0.4502, -0.016], ["C", 0.0621, 0.5498, 0.016], ["C", 0.9379, 0.0498, 0.016], ["C", 0.4584, 0.292, 1.727], ["C", 0.5416, 0.792, 1.727], ["C", 0.3664, 0.1483, 2.608], ["C", 0.6336, 0.6483, 2.608], ["C", 0.2139, 0.2194, 2.865], ["C", 0.7861, 0.7194, 2.865], ["C", 0.4094, 0.0453, 3.019], ["C", 0.5906, 0.5453, 3.019], ["C", 0.0144, 0.218, 3.645], ["C", 0.9857, 0.718, 3.645], ["O", 0.3342, 0.0795, -5.013], ["O", 0.6658, 0.5795, -5.013], ["O", 0.0568, 0.6971, -3.958], ["O", 0.9432, 0.1971, -3.958], ["O", 0.0706, 0.8635, -3.945], ["O", 0.9294, 0.3635, -3.945], ["O", 0.2888, 0.5008, -3.812], ["O", 0.7112, 0.0008, -3.812], ["O", 0.4253, 0.9915, -2.553], ["O", 0.5747, 0.4915, -2.553], ["O", 0.1026, 0.9157, -1.149], ["O", 0.8974, 0.4158, -1.149], ["O", 0.1122, 0.5873, -1.09], ["O", 0.8878, 0.0873, -1.09], ["O", 0.1122, 0.9127, 1.09], ["O", 0.8878, 0.4127, 1.09], ["O", 0.1026, 0.5842, 1.149], ["O", 0.8974, 0.0842, 1.149], ["O", 0.4253, 0.5085, 2.553], ["O", 0.5747, 0.0085, 2.553], ["O", 0.2888, 0.9992, 3.812], ["O", 0.7112, 0.4992, 3.812], ["O", 0.0706, 0.6365, 3.945], ["O", 0.9294, 0.1365, 3.945], ["O", 0.0568, 0.8029, 3.958], ["O", 0.9432, 0.3029, 3.958], ["O", 0.3342, 0.4205, 5.013], ["O", 0.6658, 0.9205, 5.013], ["N", 0.275, 0.192, -2.308], ["N", 0.725, 0.692, -2.308], ["N", 0.4824, 0.8031, -1.876], ["N", 0.5176, 0.3031, -1.876], ["N", 0.4824, 0.6969, 1.876], ["N", 0.5176, 0.1969, 1.876], ["N", 0.275, 0.308, 2.308], ["N", 0.725, 0.808, 2.308], ["H", 0.3306, 0.1425, -5.471], ["H", 0.6694, 0.6425, -5.471], ["H", 0.4785, 0.07, -4.707], ["H", 0.5215, 0.57, -4.707], ["H", 0.3446, 0.8356, -1.573], ["H", 0.6554, 0.3356, -1.573], ["H", 0.4456, 0.6526, -1.239], ["H", 0.5544, 0.1526, -1.239], ["H", 0.4456, 0.8474, 1.239], ["H", 0.5544, 0.3474, 1.239], ["H", 0.3446, 0.6644, 1.573], ["H", 0.6554, 0.1644, 1.573], ["H", 0.4785, 0.43, 4.707], ["H", 0.5215, 0.93, 4.707], ["H", 0.3306, 0.3575, 5.471], ["H", 0.6694, 0.8575, 5.471]], "relaxed_in": "r²SCAN+rVV10"}, "bulk_crystal": {"cell": {"a": 21.189, "b": 6.823, "c": 13.26, "beta": 103.52}, "sites": [["Pr", "8f", 0.1497, 0.0681, 0.1184], ["C", "8f", 0.0035, 0.0729, 0.9564], ["C", "8f", 0.0899, 0.47, 0.2669], ["C", "8f", 0.133, 0.3845, 0.4284], ["C", "8f", 0.1388, 0.2331, 0.3612], ["C", "8f", 0.1575, 0.4212, 0.5408], ["C", "8f", 0.1699, 0.038, 0.3784], ["O", "8f", 0.046, 0.1098, 0.613], ["O", "8f", 0.0594, 0.1424, 0.9639], ["O", "8f", 0.1587, 0.4037, 0.0699], ["O", "8f", 0.1705, 0.0585, 0.7966], ["O", "8f", 0.1761, 0.2803, 0.6021], ["O", "8f", 0.1936, 0.026, 0.9673], ["O", "8f", 0.2348, 0.3899, 0.8026], ["N", "8f", 0.1014, 0.469, 0.8658], ["N", "8f", 0.112, 0.29, 0.2609], ["H", "8f", 0.0666, 0.4382, 0.7025], ["H", "8f", 0.0877, 0.3378, 0.8923], ["H", "8f", 0.2179, 0.3937, 0.7273], ["H", "8f", 0.2128, 0.2717, 0.8207]], "relaxed_in": "r²SCAN+rVV10", "starting_structure": "a measured one from the Crystallography Open Database"}}, "ground_state": {"method": "r²SCAN+rVV10", "program": "our DFT code", "energy_above_hull_meV_per_atom": 118, "magnetic_order_without_4f_moments": "none"}, "notes_on_the_results": {"notes": ["The layer changes its shape when it's freed, with atoms moving by up to 2.0 Å.", "The layer's gap comes out indirect, with its valence top at Γ and its conduction bottom at X, but by under 0.1 eV, too little for the method to settle.", "In HSE06, by our DFT code, at the same positions and without spin–orbit coupling, the layer's gap is 4.59 eV, direct or nearly so. The crystal's gap in HSE06 is 4.54 eV."]}, "run_times": {"this_property": ["Our DFT code, r²SCAN+rVV10 single point, 23 runs (80 atoms): from 14 s to 42 s (both of those: 24 k-points) on 16 vCPUs, summing to 8.0 min.", "Our DFT code, r²SCAN+rVV10 relaxation in a fixed cell, 12 runs (80 atoms): from 50 s (8 k-points, cell with vacuum, 7 steps) to 1.9 min (8 k-points, cell with vacuum, 16 steps) on 16 vCPUs, summing to 15 min.", "Our DFT code, r²SCAN+rVV10 single point with band energies, 2 runs (80 atoms, 8 k-points, cell with vacuum): 49 s (bands at 26 k-points) and 84 s (bands at 48 k-points) on 16 vCPUs (AMD EPYC).", "Our DFT code, HSE06 single point with band energies, 2 runs (80 atoms): 3.1 min (9 k-points, bands at 2 k-points) and 20 min (4 k-points, bands at 1 k-point, cell with vacuum) on 32 vCPUs (AMD EPYC).", "Together these used 19 vCPU-hours."]}}